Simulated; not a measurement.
{"step": "CH3CCH* → CH2CCH* + H*", "face": "PtSi(011)", "about": "Part of a network of reactions for the thermal atomic layer deposition of PtSi on itself. The slab was cut from the crystal at rev-vdW-DF2's lattice (a = 5.657, b = 3.626, c = 5.967 Å), and is 8.2 Å thick, with its lowest 50% of atoms held and Si outermost. In rev-vdW-DF2 it had the lowest surface energy of 37 endings of 9 low-index faces that aren't polar, each in its smallest cell, at chemical potentials midway between those of the film's equilibria with its two neighbouring solids. In rev-vdW-DF2's tests of this slab with Cl, CO and an adatom, a finer k-mesh than the energies' moved an energy of adsorption by up to 0.02 eV (1.4%), and more held layers by 0.11 eV (9.7%), where the percentages are of those energies' mean size.", "method": "Plane-wave PAW DFT in our DFT code. rev-vdW-DF2 made the structures and vibrations, from starts that learned potentials proposed, and r²SCAN+rVV10, optB88-vdW and RPBE are single points on those structures. optB88-vdW is close kin to rev-vdW-DF2, so their agreement shows little, and RPBE has no dispersion, so it binds large fragments too weakly. A star marks what is adsorbed. Each fragment is alone in its cell on a clean face, where a film that grows is crowded and rough. Energies are electronic, with no zero-point energy unless they say so. The slab is Pt48Si48, with its lowest 48 atoms held, in a cell of 1.58 nm² by 25 Å, with a dipole correction. Its k-mesh is 2×2 shifted for structures and 2×2 shifted for energies, which are extrapolated from a Gaussian smearing of 0.2 eV. Each energy had a search for lower electronic states. rev-vdW-DF2's also tested for a magnet, and the other methods have spin only where it found one. Wavenumbers are with the slab held still, so by the reduced mass the stretch of a bond to one of its atoms is too low, by up to about half where that atom is much the lighter. Reactants and products are each at their lowest found, and apart, from runs that aren't among those timed here. Free molecules and solids were relaxed in rev-vdW-DF2 too, in cells and meshes of their own, and each method has one cutoff for them and the slab. Atoms count as bonded within 1.22 times the sum of their covalent radii plus 0.1 Å, and hollows of different stacking aren't told apart.", "search": "The learned potential PET-MAD began 18 scans and 40 guesses with the bonds half made, and refined the lowest, which it also tried at 24 other places. Another learned potential climbed from 32 copies of the lowest tops. A second search began from a low pose of CH3CCH* that DFT had relaxed, and DFT also tried pulling that apart. DFT tried 2 of the lowest paths, and a lower one may exist. Moves between sites and conformers are taken to be faster than the step. One calculator jumped between all these structures, which is the likely cause of any warning on its trajectory's energy.", "known_errors": ["Against 15 barriers of small molecules on Ru, Rh, Ir and NiAl, derived from measurements (three are those of functionals that match molecular beams, one of them RPBE), the mean absolute error was 0.41 eV (46% of the mean size) in rev-vdW-DF2, 0.50 (55%) in r²SCAN+rVV10, 0.35 (39%) in optB88-vdW and 0.16 (18%) in RPBE. On average rev-vdW-DF2 put the 7 from the gas 0.56 eV (77%) too low, the 5 splittings on the surface 0.29 eV (31%) too low and the 3 recombinations 0.28 eV (22%) too high. In rev-vdW-DF2, 29 differences between them of over 0.2 eV (0.87 on average) were 58% off, and 86% had the right sign. So rev-vdW-DF2 missed our pass mark (0.2 eV and 25%, with differences under 50% off and 85% right in sign). RPBE met it. Trends between faces are barely tested. No measured case had a halogen, a precursor or a large ligand, or was on Mo or a silicide.", "A random 162 steps were searched again on PET-MAD alone, about three times as hard and from another seed. In rev-vdW-DF2 its top was over 0.1 eV lower (about 14% of a typical barrier) in 24, and that much higher in 11. Only 10 of the lower ones were converged saddles that lead to the products, and those were at most 0.5 eV lower.", "As a test of the program alone, VASP made r²SCAN+rVV10 single points on the same structures for 1099 steps of smaller fragments without spin. Its barriers differed from our DFT code's by a mean 0.004 eV (0.6% of their mean size), and by at most 0.03."], "outcome": "On the lowest proposed path DFT found no saddle, and its start relaxed straight to the products. The top is no stationary point: DFT relaxed it with its reacting coordinates held where PET-MAD's path was highest, and with springs on any other bond within the adsorbate that was about to part.", "top_above_the_reactants_eV": {"r²SCAN+rVV10": 1.54, "optB88-vdW": 1.49, "RPBE": 1.47}, "top_above_the_free_molecule_eV": {"r²SCAN+rVV10": -1.0, "optB88-vdW": -0.73, "RPBE": -0.22, "signs": "agree"}, "reaction_energy_eV": {"rev-vdW-DF2": 0.36, "r²SCAN+rVV10": 0.28, "optB88-vdW": 0.4, "RPBE": 0.44, "range": "0.16 eV, 43% of their mean size (0.12 eV without RPBE)", "signs": "agree"}, "rates": {"about": "By transition-state theory, at kT/h over the highest in free energy of the top and the two sides, with no tunnelling, diffusion or count of equivalent paths. Where two fragments meet, a constant is per site, and is to be multiplied by both coverages. The adsorbate's atoms vibrate harmonically on a rigid slab, with imaginary modes and those under 50 cm⁻¹ raised to that, which understates the entropy of what is loosely bound.", "°C": [200, 300, 400], "forward": {"rev-vdW-DF2_zero_point_change_to_the_top_eV": -0.19, "rev-vdW-DF2_prefactor_over_the_top_at_300_°C_per_s": "1.1e+13", "log10_rate_constant_per_s": {"rev-vdW-DF2": [-0.7, 1.8, 3.5], "r²SCAN+rVV10": [-1.4, 1.2, 3.0], "optB88-vdW": [-0.8, 1.6, 3.4], "RPBE": [-0.7, 1.8, 3.5], "range": [0.7, 0.6, 0.5], "range_without_RPBE": [0.7, 0.6, 0.5]}}, "backward": {"rev-vdW-DF2_zero_point_change_to_the_top_eV": -0.09, "rev-vdW-DF2_prefactor_over_the_top_at_300_°C_per_s": "3.0e+13", "log10_rate_constant_per_s": {"rev-vdW-DF2": [2.4, 4.4, 5.8], "r²SCAN+rVV10": [0.8, 3.1, 4.7], "optB88-vdW": [2.7, 4.7, 6.0], "RPBE": [3.4, 5.2, 6.5], "range": [2.6, 2.1, 1.8], "range_without_RPBE": [1.9, 1.6, 1.3]}}, "from_the_gas": {"about": "Of an ideal gas that is trapped at every collision, and then either leaves or takes this step, on 15 sites a nm².", "collisions_per_site_and_s_at_10_Pa": [13000.0, 12000.0, 11000.0], "log10_chance_per_collision": {"rev-vdW-DF2": [0.0, 0.0, 0.0], "r²SCAN+rVV10": [0.0, 0.0, 0.0], "optB88-vdW": [0.0, 0.0, 0.0], "RPBE": [-0.8, -1.3, -1.6], "range": [0.8, 1.3, 1.6], "range_without_RPBE": [0.0, 0.0, 0.0]}}}, "in_rev-vdW-DF2": {"apart": {"CH3CCH*": "C to 1 Si (×2)", "CH2CCH*": "C to 1 Pt and 1 Si; C to 1 Si", "H*": "H to 1 Si"}, "along_the_path": {"top": {"eV_against_the_top_on_the_structures_mesh": 0.0, "parting_C4–H7_Å": 1.3, "bonded": "C to 1 Si; H to 1 Si"}, "after": {"eV_against_the_top_on_the_structures_mesh": -0.94, "parting_C4–H7_Å": 3.48, "bonded": "C to 1 Si; H to 1 Si"}}, "at_the_top": {"bonds_to_the_slab_Å": {"C1–Si(s)": [1.91], "H7–Si(s)": [1.77]}, "own_bonds_Å": {"C1–H2": 1.1, "C1–C3": 1.29, "C3–C4": 1.37, "C4–H5": 1.1, "C4–H6": 1.1, "C4–H7": 1.3}, "bader_charge_e": -0.59, "bader_charges_e": {"C1": -0.53, "H2": 0.1, "C3": -0.26, "C4": 0.01, "H5": 0.08, "H6": 0.08, "H7": -0.07}, "work_function_eV": {"clean": 5.07, "with_it": 4.57}, "largest_move_of_a_slab_atom_Å": 0.06, "wavenumbers_cm-1": "316i 32 133 163 324 343 430 442 544 679 859 969 990 1071 1150 1341 1386 1848 2973 3013 3036", "structure_Å": "C1 0.00 0.00 1.83; H2 0.80 0.59 2.29; C3 -0.87 -0.70 2.47; C4 -1.92 -1.54 2.74; H5 -1.67 -2.51 3.20; H6 -2.81 -1.07 3.19; H7 -2.44 -1.99 1.64; Si(s) -0.21 0.13 -0.06; Si(s) -2.74 -2.45 -0.05"}}, "notes": ["Another path has a saddle in rev-vdW-DF2, at +0.33 eV from this top.", "No barrier was sought between the gas and its adsorbed state."], "run_times": ["a search for a fragment's poses with the learned potential PET-MAD (103 atoms): 512 s on 16 vCPUs (AMD EPYC).", "a search for a step's saddles with the learned potential PET-MAD, 2 runs (103 atoms): 480 to 1,173 s each on 16 vCPUs (AMD EPYC, Intel Xeon).", "rev-vdW-DF2 search for a saddle and its ends in our DFT code, with the learned potential PET-MAD choosing the steps, 4 runs (103 atoms): 280 to 3,780 s each on 16 vCPUs (AMD EPYC, Intel Xeon).", "rev-vdW-DF2 relaxation of a slab in our DFT code (96 atoms): 43 s on 16 vCPUs (AMD EPYC).", "rev-vdW-DF2 single point on a slab in our DFT code, with a search for lower electronic states, 3 runs (96 to 103 atoms): 25 to 295 s each on 16 vCPUs (AMD EPYC).", "r²SCAN+rVV10 single point on a slab in our DFT code, with a search for lower electronic states, 2 runs (96 to 103 atoms): 137 to 156 s each on 16 vCPUs (AMD EPYC).", "optB88-vdW single point on a slab in our DFT code, with a search for lower electronic states, 2 runs (96 to 103 atoms): 42 to 62 s each on 16 vCPUs (AMD EPYC, Intel Xeon).", "RPBE single point on a slab in our DFT code, with a search for lower electronic states, 2 runs (96 to 103 atoms): 25 to 50 s each on 16 vCPUs (AMD EPYC, Intel Xeon).", "searches for saddles and their ends with a learned potential, and not DFT (103 atoms): 15 s on one shared H100.", "rev-vdW-DF2 force constants of an adsorbate by finite differences in our DFT code, 2 runs (103 atoms): 597 to 1,019 s each on 16 vCPUs (AMD EPYC, Intel Xeon)."]}